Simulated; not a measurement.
{"material": "amorphous Ta₀.₈Mg₀.₂O₂.₂ on SiGe₃", "family": "amorphous insulators on silicon, germanium and other cubic channels", "design": {"channel": "SiGe3", "host": "Ta", "guest": "Mg", "share": 0.2, "nitrogen": 0}, "what": "one periodic stack of amorphous Ta₀.₈Mg₀.₂O₂.₂ and SiGe₃(001), with two interfaces", "formula": "Mg8Ta32Ge64O104Si24", "method": "A stack is periodic, with two abrupt interfaces on SiGe₃(001), and has no native oxide, interlayer, hydrogen or fixed charge. The insulator has just enough extra anions to take the electrons of the faces' cut bonds. The channel is an unstrained, ordered cell of eight atoms, and not a random alloy. The insulator was melted and quenched between the faces by the learned potential PET-MAD, with every mass set to 25 u, under restraints that keep the channel whole, its back bonds free of anions, the anions apart and the film unpolarised. Then r²SCAN relaxed it for up to about eight steps at one k-point, with the channel's inner planes held, and lined up the two sides by the potentials at their atoms. The insulator's edges are medians over 6 cells of the glass alone, which PET-MAD quenched and r²SCAN relaxed. They are from PBE0 with 1/ε∞ of exact exchange, in one snapshot of PET-MAD's zero-point and 300 K vibrations. The channel's edges are HSE06's at r²SCAN's lattice, with the valence edge raised as spin–orbit coupling raises r²SCAN's. The code is our DFT code, but for the channel's lattice and spin–orbit shift and the glass's ε∞, which are VASP's.", "check_against_measurements": {"summary": "This method failed its check, against internal photoemission from one group on 12 channels and photoemission from seven groups on silicon. Between channels, a change in the insulator's conduction edge over the channel's valence edge was 0.68 eV off (root mean square), where 0.5 was allowed and predicting no change gives 0.70. A change of insulator was 0.69 eV off for electrons, against 0.64, and 0.87 for holes, against 0.92. Without silica, both were about twice as far off as predicting no change. Against internal photoemission, the conduction edges of insulators other than silica lay 0.5 eV too low on silicon, on average, and 0.5 eV too high on germanium. Barriers for holes were 0.7 eV too high on average, and Al₂O₃'s and HfO₂'s on silicon 0.9 to 2.3 eV too high. Nine of the alloy channels weren't compared, SiGe among them. The channel's gap, which the barrier for electrons subtracts, is unchecked, as are the density, the permittivity and the bonds.", "properties": {}}, "caveats": ["The potential feels no long-range field, and it sets where the ions near the interface end up, and so the interface's dipole. Melting eight pairs again in r²SCAN moved their mean barriers by up to 0.7 eV, and the standard errors leave that out.", "A stack has a gap if r²SCAN gives it over 0.3 eV at its one k-point. The others are averaged in, and the mean is unsound if they are the majority.", "By our own rule, a cell is partly crystallised if its cations' strongest Bragg peak is over half a perfect crystal's. Glassy ones have 0.15 to 0.4 of it, and some lie between.", "The hybrid's gaps of these glasses can miss those of real films by about 2 eV either way. Silica's is 9.9 eV against a measured 8.9 (Afanas'ev and Stesmans, 2000)."], "this_stack": {"electron_barrier_ev": 1.565, "hole_barrier_ev": 3.529, "r2scan_gap_at_one_k_point_ev": 1.23}, "mean_of_all_stacks": {"electron_barrier_ev": 1.416, "hole_barrier_ev": 3.678, "percent_with_a_gap": 90.0}, "partly_crystallised": false, "strongest_bragg_peak_of_the_cations": 0.206, "mean_atom_of_the_channel_faces": {"bonds_to_insulator_anions": 2.0, "bonds_to_insulator_cations": 0.062, "bonds_along_the_face": 0.0, "share_with_under_four_bonds": 0.0}, "largest_force_left_ev_angstrom": 0.086, "quench_ps": 14.1, "structure_from_learned_potential": {"lattice_angstrom": [[11.229, 0.0, 0.0], [0.0, 11.229, 0.0], [0.0, 0.0, 32.707]], "sites_fractional": [["Ge", 0.9823, 0.9781, 0.4279], ["Ge", 0.2629, 0.2854, 0.4275], ["Ge", 0.0141, 0.5475, 0.4288], ["Ge", 0.2425, 0.7492, 0.4305], ["Ge", 0.5111, 0.006, 0.422], ["Ge", 0.7145, 0.2223, 0.436], ["Ge", 0.4873, 0.4973, 0.4276], ["Ge", 0.766, 0.7753, 0.4207], ["Ge", 0.3687, 0.1317, 0.3867], ["Ge", 0.3758, 0.635, 0.3854], ["Ge", 0.8685, 0.1286, 0.39], ["Ge", 0.873, 0.6305, 0.3805], ["Si", 0.1194, 0.3911, 0.3874], ["Si", 0.1297, 0.8806, 0.3857], ["Si", 0.6253, 0.3743, 0.3887], ["Si", 0.6312, 0.8862, 0.3794], ["Si", 0.25, 0.0031, 0.3443], ["Si", 0.2494, 0.5047, 0.3444], ["Si", 0.757, 0.0073, 0.342], ["Si", 0.7474, 0.4952, 0.3444], ["Ge", 0.0005, 0.2545, 0.3467], ["Ge", 0.0069, 0.7566, 0.3421], ["Ge", 0.5019, 0.2525, 0.3442], ["Ge", 0.5044, 0.7539, 0.3427], ["Ge", 0.1264, 0.1236, 0.3004], ["Ge", 0.3736, 0.3764, 0.3004], ["Ge", 0.1264, 0.6236, 0.3004], ["Ge", 0.3736, 0.8764, 0.3004], ["Ge", 0.6264, 0.1236, 0.3004], ["Ge", 0.8736, 0.3764, 0.3004], ["Ge", 0.6264, 0.6236, 0.3004], ["Ge", 0.8736, 0.8764, 0.3004], ["Ge", 0.0014, 0.9986, 0.2565], ["Ge", 0.2486, 0.2514, 0.2565], ["Ge", 0.0014, 0.4986, 0.2565], ["Ge", 0.2486, 0.7514, 0.2565], ["Ge", 0.5014, 0.9986, 0.2565], ["Ge", 0.7486, 0.2514, 0.2565], ["Ge", 0.5014, 0.4986, 0.2565], ["Ge", 0.7486, 0.7514, 0.2565], ["Ge", 0.3736, 0.1236, 0.2136], ["Ge", 0.3736, 0.6236, 0.2136], ["Ge", 0.8736, 0.1236, 0.2136], ["Ge", 0.8736, 0.6236, 0.2136], ["Si", 0.1264, 0.3764, 0.2136], ["Si", 0.1264, 0.8764, 0.2136], ["Si", 0.6264, 0.3764, 0.2136], ["Si", 0.6264, 0.8764, 0.2136], ["Si", 0.2486, 0.9986, 0.1717], ["Si", 0.2486, 0.4986, 0.1717], ["Si", 0.7486, 0.9986, 0.1717], ["Si", 0.7486, 0.4986, 0.1717], ["Ge", 0.0014, 0.2514, 0.1717], ["Ge", 0.0014, 0.7514, 0.1717], ["Ge", 0.5014, 0.2514, 0.1717], ["Ge", 0.5014, 0.7514, 0.1717], ["Ge", 0.1264, 0.1236, 0.1287], ["Ge", 0.3736, 0.3764, 0.1287], ["Ge", 0.1264, 0.6236, 0.1287], ["Ge", 0.3736, 0.8764, 0.1287], ["Ge", 0.6264, 0.1236, 0.1287], ["Ge", 0.8736, 0.3764, 0.1287], ["Ge", 0.6264, 0.6236, 0.1287], ["Ge", 0.8736, 0.8764, 0.1287], ["Ge", 0.0013, 0.0001, 0.082], ["Ge", 0.2511, 0.2489, 0.0833], ["Ge", 0.0035, 0.5009, 0.0852], ["Ge", 0.246, 0.7556, 0.0837], ["Ge", 0.5022, 0.0037, 0.0823], ["Ge", 0.7475, 0.2481, 0.0839], ["Ge", 0.503, 0.5005, 0.0866], ["Ge", 0.75, 0.7503, 0.085], ["Ge", 0.3769, 0.1285, 0.0364], ["Ge", 0.3812, 0.6293, 0.0457], ["Ge", 0.865, 0.1198, 0.0383], ["Ge", 0.8794, 0.6265, 0.0428], ["Si", 0.1305, 0.3837, 0.0432], ["Si", 0.1364, 0.887, 0.0375], ["Si", 0.6251, 0.3791, 0.0446], ["Si", 0.6303, 0.8737, 0.0419], ["Si", 0.2833, 0.9813, 0.9927], ["Si", 0.2702, 0.4993, 0.0057], ["Si", 0.7642, 0.9669, 0.997], ["Si", 0.7557, 0.4939, 0.0059], ["Ge", 0.0146, 0.2436, 0.0032], ["Ge", 0.9928, 0.7689, 0.9979], ["Ge", 0.4832, 0.2908, 0.9961], ["Ge", 0.4893, 0.7644, 0.9989], ["O", 0.6899, 0.9122, 0.6216], ["Ta", 0.9838, 0.0585, 0.6422], ["Ta", 0.3009, 0.6561, 0.6722], ["Ta", 0.9044, 0.3998, 0.9236], ["O", 0.5179, 0.7234, 0.6191], ["O", 0.5582, 0.6915, 0.7945], ["O", 0.8263, 0.98, 0.8803], ["O", 0.2223, 0.7557, 0.7158], ["Ta", 0.1952, 0.9094, 0.6777], ["Ta", 0.7914, 0.8933, 0.5709], ["O", 0.4602, 0.6414, 0.698], ["O", 0.7899, 0.2364, 0.7398], ["O", 0.7351, 0.0088, 0.5392], ["O", 0.3092, 0.8206, 0.6497], ["O", 0.5568, 0.8652, 0.8721], ["Ta", 0.1967, 0.8217, 0.8432], ["O", 0.6687, 0.5666, 0.6031], ["O", 0.8159, 0.5452, 0.5447], ["O", 0.1464, 0.7476, 0.796], ["O", 0.1438, 0.6554, 0.6395], ["O", 0.2412, 0.3907, 0.5543], ["O", 0.8743, 0.8797, 0.981], ["O", 0.4963, 0.0279, 0.5238], ["O", 0.2577, 0.0024, 0.7194], ["O", 0.3642, 0.5504, 0.6321], ["O", 0.4696, 0.8936, 0.4557], ["Ta", 0.1688, 0.0958, 0.5018], ["O", 0.2253, 0.9749, 0.827], ["O", 0.0102, 0.2118, 0.6215], ["Mg", 0.3988, 0.3751, 0.9171], ["O", 0.8806, 0.0659, 0.778], ["O", 0.2622, 0.0254, 0.9457], ["Ta", 0.8335, 0.6706, 0.5086], ["O", 0.1588, 0.0283, 0.6398], ["Ta", 0.1, 0.3154, 0.5863], ["O", 0.8862, 0.6931, 0.6119], ["Ta", 0.1764, 0.6265, 0.755], ["O", 0.2321, 0.7532, 0.8985], ["O", 0.7817, 0.3675, 0.6188], ["O", 0.765, 0.7915, 0.9137], ["O", 0.9662, 0.3655, 0.8703], ["O", 0.1904, 0.3272, 0.8247], ["O", 0.1373, 0.1395, 0.8727], ["O", 0.7366, 0.2402, 0.4888], ["O", 0.6084, 0.1112, 0.882], ["O", 0.3221, 0.537, 0.9055], ["Ta", 0.5407, 0.6771, 0.566], ["Ta", 0.5149, 0.8417, 0.8118], ["O", 0.0449, 0.3249, 0.7166], ["O", 0.0371, 0.5, 0.9318], ["O", 0.0036, 0.0904, 0.7015], ["Ta", 0.6802, 0.6484, 0.9227], ["O", 0.6492, 0.2128, 0.5749], ["O", 0.8994, 0.805, 0.5327], ["O", 0.5682, 0.428, 0.7755], ["O", 0.1342, 0.1429, 0.993], ["Mg", 0.419, 0.7067, 0.8958], ["O", 0.6872, 0.7489, 0.5489], ["Ta", 0.628, 0.3026, 0.6251], ["O", 0.8013, 0.5396, 0.9107], ["O", 0.7277, 0.4174, 0.8356], ["O", 0.295, 0.0411, 0.4679], ["O", 0.3212, 0.58, 0.7747], ["Ta", 0.9448, 0.8801, 0.9118], ["Ta", 0.2094, 0.1491, 0.8199], ["O", 0.2179, 0.3506, 0.6306], ["O", 0.0019, 0.2607, 0.9469], ["Ta", 0.845, 0.5208, 0.6035], ["Mg", 0.577, 0.5116, 0.8328], ["Ta", 0.9674, 0.1945, 0.7443], ["Mg", 0.4282, 0.425, 0.5052], ["O", 0.4405, 0.7831, 0.5401], ["O", 0.9297, 0.5202, 0.6569], ["O", 0.6235, 0.1781, 0.6605], ["Mg", 0.4873, 0.5799, 0.7543], ["O", 0.6054, 0.1074, 0.4505], ["O", 0.4946, 0.2703, 0.5143], ["O", 0.8445, 0.4059, 0.9812], ["O", 0.3784, 0.8733, 0.9876], ["O", 0.0648, 0.5126, 0.7757], ["O", 0.8792, 0.8667, 0.4432], ["Mg", 0.9539, 0.482, 0.7186], ["O", 0.105, 0.197, 0.5462], ["O", 0.37, 0.4117, 0.9849], ["O", 0.2689, 0.7955, 0.4802], ["O", 0.7216, 0.7013, 0.4663], ["O", 0.1034, 0.15, 0.7771], ["O", 0.4422, 0.9298, 0.7703], ["Mg", 0.4648, 0.2873, 0.7698], ["Ta", 0.1715, 0.5983, 0.9157], ["Ta", 0.1539, 0.1537, 0.9313], ["O", 0.9903, 0.4354, 0.5804], ["O", 0.8203, 0.0759, 0.6573], ["O", 0.718, 0.6626, 0.682], ["Ta", 0.4147, 0.071, 0.7312], ["O", 0.5724, 0.6145, 0.8808], ["O", 0.9263, 0.9664, 0.5967], ["Ta", 0.0592, 0.4235, 0.8271], ["O", 0.0206, 0.7453, 0.9435], ["O", 0.0172, 0.6484, 0.7151], ["O", 0.3563, 0.2317, 0.7199], ["O", 0.2455, 0.9868, 0.5388], ["Ta", 0.6086, 0.1588, 0.5216], ["O", 0.6855, 0.995, 0.9555], ["O", 0.5863, 0.4328, 0.6628], ["O", 0.5258, 0.5391, 0.4761], ["O", 0.6927, 0.2064, 0.8135], ["O", 0.7666, 0.2963, 0.9077], ["O", 0.5609, 0.1437, 0.7522], ["O", 0.9294, 0.3322, 0.7926], ["O", 0.4519, 0.5231, 0.5584], ["O", 0.1502, 0.6209, 0.4355], ["O", 0.2311, 0.5251, 0.7034], ["O", 0.2574, 0.2746, 0.9251], ["Ta", 0.5933, 0.6034, 0.6577], ["O", 0.3622, 0.1668, 0.7987], ["Ta", 0.654, 0.2738, 0.8675], ["O", 0.0357, 0.8401, 0.8662], ["Ta", 0.7165, 0.0697, 0.7726], ["O", 0.3693, 0.392, 0.4464], ["O", 0.7109, 0.9755, 0.7216], ["O", 0.5263, 0.7308, 0.9466], ["Ta", 0.6713, 0.9657, 0.8978], ["O", 0.3692, 0.7829, 0.839], ["O", 0.0227, 0.0077, 0.9297], ["O", 0.6748, 0.5828, 0.9777], ["O", 0.8013, 0.4901, 0.7469], ["O", 0.4606, 0.3075, 0.6059], ["Mg", 0.2161, 0.3386, 0.6955], ["Ta", 0.7579, 0.3694, 0.7793], ["O", 0.9464, 0.5884, 0.4765], ["Ta", 0.3507, 0.4227, 0.5961], ["O", 0.1884, 0.2455, 0.4726], ["Ta", 0.3741, 0.9172, 0.5058], ["O", 0.6571, 0.948, 0.8064], ["O", 0.5263, 0.2837, 0.946], ["O", 0.2064, 0.5925, 0.9746], ["O", 0.0366, 0.0265, 0.4763], ["Ta", 0.6674, 0.013, 0.6678], ["O", 0.0266, 0.862, 0.6688], ["O", 0.1139, 0.5561, 0.8589], ["Ta", 0.9951, 0.6871, 0.6593], ["O", 0.5148, 0.3643, 0.8663], ["O", 0.4924, 0.0089, 0.6856]]}, "structure_after_r2scan": {"lattice_angstrom": [[11.229, 0.0, 0.0], [0.0, 11.229, 0.0], [0.0, 0.0, 32.707]], "sites_fractional": [["Ge", 0.98, 0.9716, 0.4263], ["Ge", 0.2655, 0.2819, 0.4284], ["Ge", 0.0129, 0.5414, 0.4274], ["Ge", 0.2379, 0.7411, 0.4292], ["Ge", 0.5098, 0.9991, 0.4211], ["Ge", 0.7152, 0.2132, 0.4353], ["Ge", 0.4924, 0.4947, 0.4284], ["Ge", 0.7662, 0.7711, 0.4206], ["Ge", 0.3675, 0.127, 0.3876], ["Ge", 0.3774, 0.6308, 0.3865], ["Ge", 0.8683, 0.1234, 0.3894], ["Ge", 0.8716, 0.6268, 0.3804], ["Si", 0.1207, 0.3855, 0.3882], ["Si", 0.1297, 0.8771, 0.3857], ["Si", 0.6259, 0.3696, 0.3896], ["Si", 0.6313, 0.8817, 0.3795], ["Si", 0.2487, 0.0013, 0.3438], ["Si", 0.2492, 0.5028, 0.3445], ["Si", 0.755, 0.0042, 0.3414], ["Si", 0.746, 0.4923, 0.344], ["Ge", 0.0002, 0.2526, 0.3462], ["Ge", 0.0055, 0.7549, 0.3419], ["Ge", 0.5005, 0.2498, 0.3445], ["Ge", 0.5029, 0.7514, 0.3424], ["Ge", 0.1264, 0.1236, 0.3004], ["Ge", 0.3736, 0.3764, 0.3004], ["Ge", 0.1264, 0.6236, 0.3004], ["Ge", 0.3736, 0.8764, 0.3004], ["Ge", 0.6264, 0.1236, 0.3004], ["Ge", 0.8736, 0.3764, 0.3004], ["Ge", 0.6264, 0.6236, 0.3004], ["Ge", 0.8736, 0.8764, 0.3004], ["Ge", 0.0014, 0.9986, 0.2565], ["Ge", 0.2486, 0.2514, 0.2565], ["Ge", 0.0014, 0.4986, 0.2565], ["Ge", 0.2486, 0.7514, 0.2565], ["Ge", 0.5014, 0.9986, 0.2565], ["Ge", 0.7486, 0.2514, 0.2565], ["Ge", 0.5014, 0.4986, 0.2565], ["Ge", 0.7486, 0.7514, 0.2565], ["Ge", 0.3736, 0.1236, 0.2136], ["Ge", 0.3736, 0.6236, 0.2136], ["Ge", 0.8736, 0.1236, 0.2136], ["Ge", 0.8736, 0.6236, 0.2136], ["Si", 0.1264, 0.3764, 0.2136], ["Si", 0.1264, 0.8764, 0.2136], ["Si", 0.6264, 0.3764, 0.2136], ["Si", 0.6264, 0.8764, 0.2136], ["Si", 0.2486, 0.9986, 0.1717], ["Si", 0.2486, 0.4986, 0.1717], ["Si", 0.7486, 0.9986, 0.1717], ["Si", 0.7486, 0.4986, 0.1717], ["Ge", 0.0014, 0.2514, 0.1717], ["Ge", 0.0014, 0.7514, 0.1717], ["Ge", 0.5014, 0.2514, 0.1717], ["Ge", 0.5014, 0.7514, 0.1717], ["Ge", 0.1264, 0.1236, 0.1287], ["Ge", 0.3736, 0.3764, 0.1287], ["Ge", 0.1264, 0.6236, 0.1287], ["Ge", 0.3736, 0.8764, 0.1287], ["Ge", 0.6264, 0.1236, 0.1287], ["Ge", 0.8736, 0.3764, 0.1287], ["Ge", 0.6264, 0.6236, 0.1287], ["Ge", 0.8736, 0.8764, 0.1287], ["Ge", 0.9979, 0.0004, 0.0822], ["Ge", 0.2499, 0.2478, 0.0836], ["Ge", 0.0027, 0.5007, 0.0856], ["Ge", 0.2438, 0.7556, 0.0841], ["Ge", 0.5002, 0.0029, 0.0831], ["Ge", 0.7455, 0.2483, 0.0848], ["Ge", 0.5004, 0.5012, 0.087], ["Ge", 0.7499, 0.7488, 0.0855], ["Ge", 0.3738, 0.1255, 0.0367], ["Ge", 0.3736, 0.6244, 0.0453], ["Ge", 0.8561, 0.1176, 0.0384], ["Ge", 0.8755, 0.6225, 0.0427], ["Si", 0.1261, 0.3796, 0.0433], ["Si", 0.1303, 0.8842, 0.0376], ["Si", 0.6193, 0.3755, 0.0454], ["Si", 0.6239, 0.8683, 0.0431], ["Si", 0.2785, 0.9768, 0.995], ["Si", 0.2666, 0.4896, 0.0052], ["Si", 0.7541, 0.9629, 0.9984], ["Si", 0.7499, 0.4888, 0.0075], ["Ge", 0.0085, 0.2367, 0.0056], ["Ge", 0.9825, 0.7683, 0.9994], ["Ge", 0.4816, 0.284, 0.9966], ["Ge", 0.4829, 0.7595, 0.0001], ["O", 0.6843, 0.8876, 0.6224], ["Ta", 0.9715, 0.043, 0.6434], ["Ta", 0.2873, 0.6317, 0.6712], ["Ta", 0.8912, 0.3859, 0.9248], ["O", 0.5049, 0.6996, 0.6162], ["O", 0.5457, 0.6656, 0.7959], ["O", 0.813, 0.9692, 0.8819], ["O", 0.2133, 0.7284, 0.7164], ["Ta", 0.1811, 0.885, 0.6791], ["Ta", 0.7868, 0.8699, 0.5716], ["O", 0.4471, 0.6182, 0.6971], ["O", 0.7749, 0.2146, 0.7403], ["O", 0.7333, 0.988, 0.5406], ["O", 0.2927, 0.7958, 0.6498], ["O", 0.547, 0.8492, 0.8721], ["Ta", 0.1824, 0.7995, 0.8423], ["O", 0.6547, 0.5393, 0.6012], ["O", 0.807, 0.5251, 0.5439], ["O", 0.1354, 0.7193, 0.7961], ["O", 0.1309, 0.6266, 0.6391], ["O", 0.2243, 0.3758, 0.5547], ["O", 0.8642, 0.8773, 0.9826], ["O", 0.497, 0.014, 0.5217], ["O", 0.2459, 0.9733, 0.7219], ["O", 0.3558, 0.5263, 0.6319], ["O", 0.466, 0.8847, 0.454], ["Ta", 0.1676, 0.0872, 0.5002], ["O", 0.2084, 0.951, 0.8244], ["O", 0.001, 0.1945, 0.6233], ["Mg", 0.389, 0.3582, 0.917], ["O", 0.8673, 0.0455, 0.7796], ["O", 0.2556, 0.0207, 0.948], ["Ta", 0.829, 0.652, 0.5079], ["O", 0.1456, 0.0081, 0.6429], ["Ta", 0.0896, 0.2966, 0.5861], ["O", 0.8735, 0.6695, 0.612], ["Ta", 0.1662, 0.5981, 0.7548], ["O", 0.2164, 0.7319, 0.8981], ["O", 0.7703, 0.3453, 0.6204], ["O", 0.7535, 0.7798, 0.9152], ["O", 0.9542, 0.3448, 0.872], ["O", 0.1736, 0.3044, 0.825], ["O", 0.1374, 0.1189, 0.8746], ["O", 0.7407, 0.2247, 0.4885], ["O", 0.5943, 0.0944, 0.8828], ["O", 0.315, 0.5172, 0.9029], ["Ta", 0.5313, 0.6581, 0.5628], ["Ta", 0.5045, 0.8183, 0.8128], ["O", 0.0312, 0.3013, 0.7166], ["O", 0.023, 0.4882, 0.9317], ["O", 0.9851, 0.0663, 0.7029], ["Ta", 0.6688, 0.6362, 0.9238], ["O", 0.6471, 0.1911, 0.5744], ["O", 0.8961, 0.7828, 0.5337], ["O", 0.556, 0.403, 0.7746], ["O", 0.1248, 0.1332, 0.9951], ["Mg", 0.4071, 0.6884, 0.8968], ["O", 0.6817, 0.7295, 0.5494], ["Ta", 0.6168, 0.2781, 0.6238], ["O", 0.7884, 0.5255, 0.9116], ["O", 0.7145, 0.3987, 0.835], ["O", 0.2904, 0.0279, 0.466], ["O", 0.3108, 0.5504, 0.7747], ["Ta", 0.9352, 0.8693, 0.912], ["Ta", 0.1979, 0.1261, 0.8208], ["O", 0.2107, 0.3262, 0.6302], ["O", 0.9904, 0.2495, 0.9491], ["Ta", 0.8307, 0.4975, 0.6025], ["Mg", 0.5646, 0.4955, 0.8338], ["Ta", 0.9541, 0.1737, 0.746], ["Mg", 0.4359, 0.4108, 0.5039], ["O", 0.4361, 0.7698, 0.5383], ["O", 0.9147, 0.4975, 0.6569], ["O", 0.6012, 0.1538, 0.6595], ["Mg", 0.4759, 0.5581, 0.7537], ["O", 0.6049, 0.0987, 0.4503], ["O", 0.4988, 0.256, 0.5137], ["O", 0.834, 0.3973, 0.9822], ["O", 0.3745, 0.87, 0.9888], ["O", 0.0518, 0.4886, 0.7758], ["O", 0.8807, 0.8594, 0.4433], ["Mg", 0.9401, 0.4581, 0.7182], ["O", 0.0939, 0.1785, 0.5465], ["O", 0.3679, 0.4029, 0.9852], ["O", 0.2668, 0.7848, 0.4794], ["O", 0.7212, 0.6957, 0.4661], ["O", 0.0916, 0.1294, 0.7771], ["O", 0.4311, 0.9062, 0.7715], ["Mg", 0.4479, 0.2628, 0.7705], ["Ta", 0.1634, 0.5749, 0.9136], ["Ta", 0.1425, 0.1438, 0.9335], ["O", 0.9763, 0.4138, 0.581], ["O", 0.8052, 0.0633, 0.6557], ["O", 0.7009, 0.6341, 0.6807], ["Ta", 0.4038, 0.0434, 0.7308], ["O", 0.5604, 0.5976, 0.8823], ["O", 0.9192, 0.9427, 0.5996], ["Ta", 0.0425, 0.3984, 0.827], ["O", 0.0052, 0.7394, 0.9455], ["O", 0.0077, 0.6206, 0.7148], ["O", 0.3418, 0.2039, 0.7211], ["O", 0.2467, 0.9802, 0.5376], ["Ta", 0.6101, 0.1417, 0.5197], ["O", 0.674, 0.9871, 0.9569], ["O", 0.5701, 0.4082, 0.6619], ["O", 0.5325, 0.5312, 0.478], ["O", 0.6806, 0.1852, 0.8144], ["O", 0.7537, 0.2819, 0.9083], ["O", 0.5452, 0.1193, 0.7536], ["O", 0.9153, 0.3068, 0.793], ["O", 0.438, 0.5054, 0.5571], ["O", 0.147, 0.6144, 0.4374], ["O", 0.2201, 0.4996, 0.7032], ["O", 0.241, 0.2692, 0.927], ["Ta", 0.5765, 0.578, 0.6554], ["O", 0.3521, 0.1486, 0.8036], ["Ta", 0.6413, 0.2561, 0.8683], ["O", 0.0231, 0.8247, 0.8662], ["Ta", 0.7042, 0.0484, 0.7733], ["O", 0.3737, 0.3877, 0.4468], ["O", 0.7014, 0.9591, 0.721], ["O", 0.5149, 0.72, 0.9475], ["Ta", 0.6592, 0.9506, 0.8997], ["O", 0.3571, 0.7648, 0.8401], ["O", 0.014, 0.9965, 0.93], ["O", 0.667, 0.5754, 0.979], ["O", 0.79, 0.4695, 0.7481], ["O", 0.4523, 0.2858, 0.602], ["Mg", 0.2032, 0.3125, 0.6946], ["Ta", 0.7383, 0.3486, 0.7787], ["O", 0.942, 0.5709, 0.476], ["Ta", 0.3407, 0.4015, 0.5945], ["O", 0.1977, 0.2396, 0.4749], ["Ta", 0.3703, 0.9057, 0.504], ["O", 0.6476, 0.923, 0.8058], ["O", 0.5179, 0.2708, 0.9457], ["O", 0.203, 0.5757, 0.9719], ["O", 0.0343, 0.0229, 0.4745], ["Ta", 0.6569, 0.9924, 0.667], ["O", 0.0165, 0.8333, 0.6717], ["O", 0.1014, 0.5319, 0.8583], ["Ta", 0.9828, 0.6613, 0.6592], ["O", 0.5027, 0.3472, 0.8659], ["O", 0.4806, 0.9805, 0.6858]]}, "definitions": "The barrier for holes is the channel's valence edge less the insulator's, and that for electrons is the insulator's conduction edge less the channel's. By our own rule, the glass's valence edge passes over one filled level for every 20 anions, which in oxides usually puts it 0.2 to 0.7 eV under the highest, and with nitrogen can put it further. Its conduction edge passes over up to as many empty levels that are spread over fewer than ten atoms.", "run_times": ["r²SCAN and HSE06 on the channel's crystal in our DFT code (8 atoms): 227 s on 16 vCPUs (AMD EPYC).", "melt, quench and vibrations of the glass with PET-MAD, 6 runs (96 atoms): 1,979 to 2,067 s each on 4 vCPUs (AMD EPYC).", "r²SCAN relaxation of the glass in our DFT code, 6 runs (96 atoms): 147 to 316 s each on 16 vCPUs (AMD EPYC).", "levels of the glass in our DFT code, once with HSE06 and twice with dielectric-dependent PBE0, 6 runs (96 atoms): 260 to 437 s each on 16 vCPUs (AMD EPYC, Intel Xeon).", "melt and quench of the insulator on the channel with PET-MAD, 10 runs (232 atoms): 490 to 1,484 s each on 16 vCPUs (AMD EPYC, Intel Xeon).", "r²SCAN relaxation of the stack in our DFT code, 10 runs (232 atoms): 252 to 480 s each on 16 vCPUs (AMD EPYC, Intel Xeon)."]}